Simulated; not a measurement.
{"formula": "HfPt2Ga2", "space_group": "Pmmn", "property": "Bader charges", "method": {"name": "r²SCAN, with Bader's analysis of the density", "program": "our DFT code", "known_error": "In our tests on over 100 crystals, our DFT code's and VASP's mean charges of an element differed by 0.01 e in the median, and by about 0.3 e at most, in perchlorates, where our DFT code's match a calculation with all the electrons."}, "notes": ["Sites are numbered by element in the order of the structure's list, and are given only where an element's atoms differ by 0.05 e or more.", "A Bader charge is not an oxidation state: in a salt it's usually smaller, and in an alloy it also counts how the atoms share the space.", "Our own script averages the atoms' charges, and gives any maximum of the density on a bond between two like atoms of a non-metal or metalloid to those atoms.", "Electrons between the atoms, as in an electride, count as an atom's unless the density has a maximum there.", "The values leave out spin–orbit coupling."], "structure": {"origin_choice": 2, "cell": {"a": 4.343, "b": 4.38, "c": 9.388}, "sites": [["Hf", "2a", 0.25, 0.25, 0.1878], ["Pt", "2b", 0.25, 0.75, 0.0301], ["Pt", "2b", 0.25, 0.75, 0.6487], ["Ga", "2a", 0.25, 0.25, 0.5121], ["Ga", "2a", 0.25, 0.25, 0.8177]], "relaxed_in": "r²SCAN", "starting_structure": "a calculated one from the Alexandria database"}, "values": {"mean_charges_e": {"Hf": 1.88, "Pt": -1.46, "Ga": 0.52}, "charges_of_unlike_sites_e": {"Pt1": -1.32, "Pt2": -1.6, "Ga1": 0.59, "Ga2": 0.45}, "mean_basin_volumes_Å3": {"Hf": 13.2, "Pt": 23.4, "Ga": 14.6}}, "ground_state": {"method": "r²SCAN", "program": "our DFT code", "energy_above_hull_meV_per_atom": 90, "magnetic_order": "none"}, "run_times": {"this_property": ["Our DFT code, r²SCAN single point with Bader charges (10 atoms, 486 k-points): 76 s on 4 vCPUs (Intel Xeon)."]}}